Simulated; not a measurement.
{"film": "amorphous In–Ga oxide (In:Ga = 1:2)", "defect": "two H in an oxygen vacancy", "method": "Plane-wave PAW DFT in VASP 6.6.1, with the potentials In_d, Ga_d_GW, Zn, O and H, at 450 eV, in a periodic amorphous cell of about 72 metal atoms, made self-consistent at the one k-point (¼, ¼, ¼). Each run begins with a rough one in PBEsol, which in a charged cell gives a BRMIX warning, as it starts from neutral atoms. Every run is a single point at a structure that r²SCAN relaxed in our DFT code, in a cell that a learned potential had quenched. A defect's structure is a minimum from a search about one site. It needn't be the lowest there, nor its charge the stable one. The cell has one defect for about 100 O, and a uniform background cancels any charge. Its O are matched to the perfect film's by the least movement, which also names any vacant site, and a distance from the defect is from the nearest of that site and its H. r²SCAN and LAK are meta-GGAs, and HSE06 is a screened hybrid. A shift is a core electron's binding energy, as XPS sees it, less its element's mean in the perfect cell. An initial-state shift has no hole, and is that of the depth of r²SCAN's 1s level, for the metals too. A shift with the hole comes from the cost in total energy of taking an electron from one atom's O 1s, In 3d, Ga 2p or Zn 2p shell and out of the cell, while the valence electrons relax, without spin, and the atoms and the other core electrons are held. That cost less the 1s level's depth is set against its mean over eight O, or two atoms of that metal, drawn at random from the perfect cell, and the difference is added to the initial-state shift. A defect's cell is aligned with the perfect one on the levels of the half of the atoms that lie furthest from the defect. The atoms described are any hydroxyl's O, the nearest metal to any H on metal and, where electrons are trapped, the nearby metal or pair of metals whose spheres gain most s electrons in r²SCAN. Beside an H, those must also match the metals that hold the electrons in our DFT code. If that leaves no O or no metal, the most changed one is added, which is that within 4 Å whose 1s level the defect moves most, up or down. In, Ga and Zn count as bonded to O within 2.65, 2.35 and 2.5 Å, and to H within 2.45, 2.2 and 2.25, and H to O within 1.3.", "film's_making": "The film is modelled by 8 cubic, periodic and stoichiometric cells of 180 atoms, with no surface and no hydrogen of their own. A learned potential cooled each from a melt, at 10 K/ps from 1,900 to 700 K, at no pressure. r²SCAN relaxed the cells to zero pressure, though a cube keeps a shear stress of about 1 GPa, and aged them: it put a vacancy (neutral, and +2) or a proton at each O, or a hydride beside each metal atom, relaxed, undid that and relaxed again, and kept any form that was over 0.04 eV lower with no O–O or metal–metal bond. A wider search can still find lower ones. A sputtered or ALD film isn't made so, and its structure may differ.", "known_errors": "An initial-state shift can have the wrong sign beside a defect: in our first 450 or so defects, r²SCAN's hole added 0.4 to 1.0 eV at a hydroxyl, and took 0.3 to 1.0 eV from a metal with trapped electrons, 0.2 ± 0.1 from a hydride's metal and 0.1 ± 0.2 from an O beside a vacancy. Beside a charged defect that was alone, with no free carriers, the shifts would be roughly 0.2 eV higher for each positive charge and lower for each negative one, which can be 100% of them, and that isn't added. The few drawn atoms leave the zero of the shifts with a hole unsure by about 0.04 eV, or 8% of a shift of 0.5 eV. In five defects' cells, a cutoff of 600 eV or four k-points moved r²SCAN's shifts by at most 0.01 eV, or 2% of their mean size. Between gases, such shifts were within about 5% of those of PySCF with all electrons, though each metal had only two or three gases. No larger cell was tried, and no second code has repeated a film.", "lab_check": "Against hydroxyls' measured O 1s shifts in eight crystalline hydroxides and oxyhydroxides, r²SCAN's were 14% (0.16 eV) off on average, mostly too small, which passes our bar of 25%. LAK's and HSE06's were 12% off. In amorphous InGaZnO₄, ZnGa₂O₄ and ZnAl₂O₄, seven separations of O 1s from a metal's line, less the same in that metal's own oxide, were 92% (0.23 eV) off in r²SCAN, which misses that bar, though the sources themselves scatter by 0.1 to 0.3 eV. The shifts of metal–metal bonds in GaSe and InSe had the right sign and were 33% too small, but are too few for a test. No shift at a vacancy or a hydride was checked.", "series": "XPS shifts: pairs of H in oxygen vacancies in amorphous In–Ga oxide (In:Ga = 1:2)", "cell": {"name": "cell 7, site 105", "atoms_with_no_defect": "In24 Ga48 O108", "side_Å": 13.11, "film's_density_g/cm³": 5.82}, "charge": "0", "hydrogen_is": "two H on metals", "metals_about_the_vacant_site_in_the_perfect_film": "Ga3", "atoms_within_4_Å_of_the_defect_or_described_below,_by_their_numbers_in_this_cell,_xyz_in_Å": "the vacant site: -0.38 -0.16 -0.08; H 179: 0.00 0.00 0.00; H 180: -1.77 -0.70 -1.28; Ga 68: 1.11 0.93 -0.58; Ga 57: -1.53 -2.06 -0.51; Ga 67: -2.47 0.65 0.67; O 86: -2.45 -1.18 0.98; O 160: -0.65 -2.69 -2.32; Ga 29: -0.27 -1.14 -3.33; O 84: -1.56 -0.04 -3.80; O 87: 2.60 -0.30 -0.16; O 144: 0.88 2.25 1.03; O 151: -1.80 2.02 -0.44; Ga 56: 1.71 -1.96 0.71; O 135: 1.08 -0.19 -2.49; O 165: -0.05 -2.87 0.53; O 78: -1.48 1.05 2.20; O 142: 1.27 -1.02 2.33; Ga 42: -0.36 -0.26 2.87; O 75: -2.81 -3.48 -0.96; Ga 49: -0.58 3.14 0.38; Ga 46: -3.15 0.73 -3.87; O 147: 1.58 2.35 -1.64; O 97: -4.19 1.25 0.32; O 124: 2.20 -2.73 -1.05; Ga 40: -1.96 -4.11 -2.68; O 145: -5.42 -1.86 -1.53; O 129: -1.07 -1.85 3.42; In 20: 2.98 -1.22 -2.29; O 107: -3.49 -3.25 -3.80; O 74: -4.01 2.17 -2.92; O 88: -4.56 -0.42 -4.12", "atoms": [{"line": "O 1s of atom 160", "is": "the most changed O within 4 Å", "neighbours_(and_how_many_O_each_metal_has)": "Ga at 1.88 Å (4 O), Ga at 1.96 Å (6 O), Ga at 2.12 Å (4 O), In at 2.24 Å (6 O)", "from_the_defect_Å": 2.52, "in_the_perfect_film": "Ga at 1.89 Å (4 O), Ga at 1.93 Å (4 O), Ga at 2.09 Å (6 O), In at 2.45 Å (6 O)", "moved_from_there_Å": 0.4, "initial-state_shift_in_r²SCAN_eV": 0.12, "of_which_the_change_from_the_perfect_film_eV": -0.61, "shift_with_the_hole_eV": {"r²SCAN": -0.08, "LAK": -0.1, "HSE06": -0.1}}, {"line": "Ga 2p of atom 68", "is": "the nearest metal to an H on metal", "neighbours": "O at 1.83, 1.98, 2.10 and 2.21 Å; H at 1.56 Å; nearest metal Ga at 2.95 Å", "from_the_defect_Å": 1.56, "in_the_perfect_film": "O at 1.85, 1.86, 1.98, 2.08 and 2.10 Å; nearest metal Ga at 2.96 Å", "moved_from_there_Å": 0.09, "initial-state_shift_in_r²SCAN_eV": 0.02, "of_which_the_change_from_the_perfect_film_eV": -0.1, "shift_with_the_hole_eV": {"r²SCAN": -0.21, "LAK": -0.16, "HSE06": -0.22}}, {"line": "Ga 2p of atom 57", "is": "the nearest metal to an H on metal", "neighbours": "O at 1.95, 1.97, 1.98 and 2.12 Å; H at 1.59 Å; nearest metal Ga at 3.02 Å", "from_the_defect_Å": 1.59, "in_the_perfect_film": "O at 1.85, 1.87, 1.88 and 1.89 Å; nearest metal Ga at 2.90 Å", "moved_from_there_Å": 0.57, "initial-state_shift_in_r²SCAN_eV": 0.07, "of_which_the_change_from_the_perfect_film_eV": -0.36, "shift_with_the_hole_eV": {"r²SCAN": -0.13, "LAK": -0.08, "HSE06": -0.14}}], "other_atoms_within_4_Å": {"columns": "the atom (and its neighbours), its distance from the defect in Å, its initial-state shift in r²SCAN, and the change in that from the perfect film, in eV", "rows": ["Ga 67 (4 O, was 5 O) 2.37 -0.02 0.31", "O 86 (Ga3) 2.41 0.04 -0.19", "Ga 29 (4 O) 2.57 -0.53 -0.33", "O 84 (Ga2) 2.62 -1.07 -0.25", "O 87 (InGa3) 2.62 0.59 -0.17", "O 144 (InGa2) 2.63 -0.08 -0.16", "O 151 (InGa2) 2.63 -0.10 0.30", "Ga 56 (5 O) 2.70 0.19 -0.10", "O 135 (In2Ga2) 2.72 -0.18 -0.22", "O 165 (In2Ga2) 2.80 0.25 -0.20", "O 78 (InGa2) 2.80 -0.08 0.08", "O 142 (Ga3) 2.84 0.12 -0.07", "Ga 42 (4 O) 2.90 -0.15 -0.07", "O 75 (InGa3, was InGa2) 2.99 0.44 0.30", "Ga 49 (4 O) 3.22 -0.26 0.09", "Ga 46 (4 O) 3.26 -0.20 0.06", "O 147 (InGa2) 3.27 -0.77 0.06", "O 97 (In2Ga) 3.50 -0.21 0.26", "O 124 (In3Ga) 3.66 -0.04 -0.08", "Ga 40 (6 O) 3.69 -0.06 -0.10", "O 145 (InGa2) 3.85 0.04 -0.07", "O 129 (In2Ga) 3.94 -0.41 -0.09", "In 20 (6 O) 3.95 -0.66 -0.12", "O 107 (In3Ga) 3.99 -0.06 -0.13", "O 74 (InGa2) 3.99 0.45 0.05", "O 88 (InGa2) 3.99 0.07 0.04"]}, "initial-state_shifts_in_r²SCAN_of_the_cell's_107_O": {"mean_change_from_the_perfect_film_of_the_19_within_4_Å_eV": -0.06, "greatest_eV": {"here": 1.11, "at_the_same_sites_in_the_perfect_film": 1.1}, "number_over_+0.8_eV": {"here": 2, "at_the_same_sites_in_the_perfect_film": 2}}, "mean_seconds_for_one_hole_on_16_vCPUs,_with_the_last_two_starting_from_r²SCAN's_orbitals": {"the start in PBEsol": 219, "r²SCAN": 381, "LAK": 489, "HSE06": 2389}, "run_times": ["r²SCAN ground state, with core levels and field gradients, in VASP, 2 runs (180 to 181 atoms): 566 to 705 s each on 16 vCPUs (AMD EPYC, Intel Xeon).", "single points with a core hole in r²SCAN, then LAK, then HSE06, in VASP, 3 runs (181 atoms): 2,921 to 3,974 s each on 16 vCPUs (AMD EPYC, Intel Xeon).", "LAK ground state, with core levels and field gradients, in VASP (181 atoms): 830 s on 16 vCPUs (Intel Xeon).", "HSE06 ground state, with core levels and field gradients, in VASP (181 atoms): 3,566 s on 16 vCPUs (AMD EPYC)."]}